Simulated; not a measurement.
{"formula": "Ba2Ag4Sn3Sb", "space_group": "P-4m2", "property": "electric field gradients and quadrupole couplings", "method": {"name": "r²SCAN", "program": "dft", "known_error": "In our tests on 74 crystals, 83 quadrupole couplings of various elements lay typically 10% from the measured ones, and within 25% four times in five, though small ones can be far off."}, "notes": ["The gradients are for atoms at rest. Vzz is the tensor's principal value of largest size. A coupling is the size of eQVzz/h, for the isotope's tabulated quadrupole moment Q (Stone, IAEA, INDC(NDS)-0833, 2021). A site's number counts its element's sites in the structure's order.", "Spin–orbit coupling is left out, which can move the gradients at and beside Sn and Sb. In our tests it moved some heavy elements' by next to nothing, and Bi's in Bi₂Se₃ by over half."], "values": {"sites": {"Ba": {"Vzz_1e21_V_per_m2": 2.19, "asymmetry": 0.6, "isotope": "137Ba", "quadrupole_coupling_size_MHz": 12.5, "highest_NQR_line_MHz": 6.61}, "Ag1": {"Vzz_1e21_V_per_m2": -0.25, "asymmetry": 0.0}, "Ag2": {"Vzz_1e21_V_per_m2": -0.22, "asymmetry": 0.0}, "Ag3": {"Vzz_1e21_V_per_m2": -1.99, "asymmetry": 0.25}, "Sn1": {"Vzz_1e21_V_per_m2": -23.3, "asymmetry": 0.0}, "Sn2": {"Vzz_1e21_V_per_m2": 2.8, "asymmetry": 0.36}, "Sb": {"Vzz_1e21_V_per_m2": -18.6, "asymmetry": 0.0, "Vzz_axis": "along c", "isotope": "121Sb", "quadrupole_coupling_size_MHz": 244, "highest_NQR_line_MHz": 73.2}}}, "structure": {"cell": {"a": 4.865, "c": 11.429}, "sites": [["Ba", "2g", 0, 0.5, 0.2446], ["Ag", "1a", 0, 0, 0], ["Ag", "1b", 0.5, 0.5, 0], ["Ag", "2g", 0, 0.5, 0.6341], ["Sn", "1c", 0.5, 0.5, 0.5], ["Sn", "2g", 0, 0.5, 0.8762], ["Sb", "1d", 0, 0, 0.5]], "relaxed_in": "r²SCAN", "starting_structure": "a calculated one from the Alexandria database"}, "ground_state": {"method": "r²SCAN", "program": "dft", "energy_above_hull_meV_per_atom": 72, "magnetic_order": "none"}, "notes_on_the_results": {"notes": ["By Löwdin's projections, Sb's p orbital along the axis of Vzz holds 1.34 electrons, and the two across it 1.13 each on average. These counts move charge from anions to cations, so they compare only between sites with like neighbours, and to about 0.03 electron. In our tests such counts followed large changes of a gradient, but not always those of about 10%.", "At Ba, Ag1, Ag2, Ag3, Sn1 and Sn2, a coarser mesh of k-points may change the gradient by up to a quarter, or by 0.04 × 10²¹ V/m² where it is small."]}, "run_times": {"this_property": ["r²SCAN single point with electric field gradients, 2 runs (10 atoms): 19 s (726 k-points) and 31 s (1,440 k-points) on 16 vCPUs (AMD EPYC).", "r²SCAN single point (10 atoms, 300 k-points): 39 s on 4 vCPUs (AMD EPYC).", "Together these used 16 vCPU-minutes."]}}